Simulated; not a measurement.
{"formula": "Li2Mg3PaSe6", "space_group": "C2/m", "property": "band gap", "method": {"name": "HSE06, without phonons or spin–orbit coupling", "program": "dft", "known_error": "We have no test on such magnets, and in our tests on four magnetic dioxides of actinides HSE06 missed the measured gap by 0.3 eV on average."}, "notes": ["Whether the gap is direct is judged in the zone of the magnetic cell, which is twice as large as the crystal's primitive cell and folds its bands.", "Spin–orbit coupling, which is left out, splits a partly filled f shell, and may change this gap markedly.", "The remaining notes are on the crystal's structure and ground state.", "Few compounds of Pa have been made, so a missing competing phase is likelier than usual.", "A partly filled 5f shell has several states in r²SCAN, and a calculation can end in one that is up to 0.1 eV per atom above the lowest, with another gap and another ranking of the magnetic orders.", "r²SCAN puts the filled 5f levels of protactinium too high and the empty ones too low, so the real gap may be much wider than r²SCAN's.", "r²SCAN can choose the wrong magnetic order, or give one to a crystal that really has none."], "caution": "The crystal's structure or ground state is in some doubt; see the notes after the results.", "structure": {"cell": {"a": 6.828, "b": 11.817, "c": 6.856, "beta": 109.53}, "sites": [["Li", "4g", 0, 0.1668, 0], ["Mg", "2c", 0, 0, 0.5], ["Mg", "4h", 0, 0.3357, 0.5], ["Pa", "2b", 0, 0.5, 0], ["Se", "4i", 0.2489, 0, 0.2572], ["Se", "8j", 0.2455, 0.168, 0.7378]], "relaxed_in": "r²SCAN", "starting_structure": "a calculated one from the Alexandria database"}, "values": {"band_gap_eV": 2.68, "gap_type": "direct", "least_direct_gap_eV": 2.68, "band_gap_with_spin_orbit_eV": null}, "ground_state": {"method": "r²SCAN", "program": "dft", "energy_above_hull_meV_per_atom": 1, "band_gap_eV": 1.04, "band_gap_with_spin_orbit_eV": 0.87, "magnetic_order": "antiferromagnetic", "kind_of_order_is_decided_in_this_method": false}, "notes_on_the_results": {"notes": ["HSE06 with spin–orbit coupling isn't set up here for magnets. The change that the coupling makes in r²SCAN would leave a gap of 2.51 eV, but what it does to this partly filled shell there needn't hold in HSE06.", "The remaining notes are on the crystal's structure and ground state.", "The ground state's moments on protactinium are the spins alone, without the orbital moments that spin–orbit coupling brings. The real moments on protactinium, and their order, may be quite different, or they may vanish.", "The magnetic order is undecided, since the lowest states are too close to rank with confidence.", "The gap depends on the order: in r²SCAN and on the same k-points, another state, with a net moment of 1.0 μB per formula unit, has a gap that is 0.09 eV narrower.", "The ground state's band edges weren't searched for again with spin–orbit coupling, so its gap with that may be too wide."]}, "run_times": {"this_property": ["HSE06 single point with band energies, 2 runs (24 atoms, 18 k-points, bands at 5 k-points, spin-polarised): 5.2 to 5.9 min each on 32 vCPUs (Intel Xeon).", "PBEsol+U single point, 2 runs (24 atoms, 9 k-points, spin-polarised): 22 to 27 s each on 4 vCPUs (Intel Xeon).", "PBEsol+U search for the lowest filling of the orbitals (24 atoms, 9 k-points, spin-polarised, light settings): 16 s on 4 vCPUs (Intel Xeon).", "Together these used 6.0 vCPU-hours."]}}